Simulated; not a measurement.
{"formula": "BiAsTe3", "space_group": "P2_1/m", "property": "surface energy and band edges", "of": {"face": "(1 0 0)", "termination": "Te, with AsTe at 1.33 Å beneath it as cut"}, "method": {"name": "r²SCAN+rVV10 on a slab, with HSE06 for the band edges that are marked so", "program": "dft", "known_error": "In our tests on ten faces, ionisation energies were on average 0.4 eV off in HSE06 and 0.8 in r²SCAN, and up to 1.1 and 1.7 too low (MgO), and seven faces' affinities 0.3 and 0.4 eV off on average, and up to 0.9 and 1.2; the surface energy is untested."}, "notes": ["The band edges are the crystal's own, and leave out the face's states in the gap.", "The cut breaks 4.3 As–Te (2.75 Å) and 4.3 Bi–Te (3.35 Å) bonds per nm², for the two new faces together.", "The slab is bare and stoichiometric. A learned potential (PET-OMat) chose its cut and starting positions, from which r²SCAN+rVV10 relaxed it, with its middle held. A reconstruction may have been missed.", "The remaining notes are on the crystal's structure and ground state.", "The ground state's two gaps alone don't show whether spin–orbit coupling has inverted the bands.", "Without spin–orbit coupling, the gap in r²SCAN+rVV10 of a compound of Pb, Bi or Po can be far wider than the real one, as it is in PbTe and Bi₂Te₃.", "With spin–orbit coupling a gap in r²SCAN+rVV10 is usually too narrow, unless the bands are inverted, so it needn't be nearer the real one than the gap without."], "caution": "Some of these results are doubtful; see the notes after them.", "values": {"surface_energy_J_per_m2": 0.4, "ionisation_energy_eV": 5.19, "electron_affinity_eV": 4.53, "ionisation_energy_hse06_eV": 5.31, "electron_affinity_hse06_eV": 4.44, "gap_at_face_eV": 0.52, "filled_surface_states_above_valence_top_eV": 0.14, "tensile_surface_stress_averaged_over_directions_N_per_m": -0.2, "outer_atoms_move_out_from_slab_middle_A": {"Te": 0.01}}, "structure": {"cell": {"a": 7.166, "b": 4.177, "c": 11.136, "beta": 99.86}, "sites": [["Bi", "2e", 0.1469, 0.25, 0.1446], ["As", "2e", 0.2701, 0.25, 0.4955], ["Te", "2e", 0.5454, 0.25, 0.3511], ["Te", "2e", 0.7371, 0.25, 0.0292], ["Te", "2e", 0.9538, 0.25, 0.6544]], "relaxed_in": "r²SCAN+rVV10", "starting_structure": "a calculated one from the Alexandria database", "slab": {"atoms": 30, "thickness_A": 21.2, "surface_cell": {"a": 4.18, "b": 11.14, "gamma": 90.0}}}, "ground_state": {"method": "r²SCAN+rVV10", "program": "dft", "energy_above_hull_meV_per_atom": 56, "magnetic_order": "none"}, "notes_on_the_results": {"notes": ["The values leave out spin–orbit coupling, which takes the crystal's gap from 0.66 to 0.28 eV, and can move both band edges. If it inverts the bands, the real face may have states that cross the gap.", "Another cut of this face, which the learned potential puts about as low or lower, wasn't calculated to the end or failed a check."]}, "run_times": {"this_property": ["The learned potential PET-OMat, first guess at the structure, which DFT may not use (10 atoms): 8 s on 4 vCPUs (Intel Xeon).", "The learned potential PET-OMat, screening and relaxations of candidate slabs, 3 runs (at most 128 atoms): from 64 s (1 face) to 4.9 min (14 faces) on 16 vCPUs (AMD EPYC), summing to 7.1 min.", "r²SCAN+rVV10 relaxation in a fixed cell (20 atoms, 12 k-points, cell with vacuum, 5 steps): 54 s on 4 vCPUs (Intel Xeon 6975P-C).", "r²SCAN+rVV10 relaxation in a fixed cell, 5 runs (12 k-points, cell with vacuum): from 26 s (20 atoms, 9 steps) to 2.6 min (50 atoms, 5 steps) on 16 vCPUs, summing to 5.5 min.", "r²SCAN+rVV10 single point, 9 runs: from 16 s (10 atoms, 105 k-points) to 92 s (30 atoms, 14 k-points, cell with vacuum) on 4 vCPUs (Intel Xeon), summing to 6.2 min.", "r²SCAN+rVV10 single point, 10 runs: from 16 s (30 atoms, 21 k-points, cell with vacuum) to 2.3 min (60 atoms, 35 k-points, cell with vacuum) on 16 vCPUs (Intel Xeon), summing to 9.1 min.", "r²SCAN+rVV10 single point with band energies, 3 runs (bands at 21 k-points, cell with vacuum): from 39 s (30 atoms, 21 k-points) to 2.2 min (50 atoms, 14 k-points) on 16 vCPUs (Intel Xeon), summing to 3.8 min.", "r²SCAN+rVV10 single point with band energies (10 atoms, 70 k-points, bands at 1 k-point): 13 s on 4 vCPUs (Intel Xeon).", "HSE06 single point with band energies (10 atoms, 70 k-points, bands at 9 k-points): 37 s on 32 vCPUs (AMD EPYC).", "HSE06 single point, 3 runs (cell with vacuum): from 74 s to 1.9 min (both of those: 20 atoms, 8 k-points) on 16 vCPUs (Intel Xeon), summing to 4.5 min.", "Together these used 8.8 vCPU-hours.", "These runs were for 5 cuts of its faces together."]}}